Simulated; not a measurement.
{"formula": "RbOCN", "space_group": "Ima2", "property": "Bader charges", "method": {"name": "r²SCAN, with Bader's analysis of the density", "program": "our DFT code", "known_error": "In our tests on over 100 crystals, our DFT code's and VASP's mean charges of an element differed by 0.01 e in the median, and by about 0.3 e at most, in perchlorates, where our DFT code's match a calculation with all the electrons."}, "notes": ["A Bader charge is not an oxidation state: in a salt it's usually smaller, and in an alloy it also counts how the atoms share the space.", "Our own script averages the atoms' charges, and gives any maximum of the density on a bond between two like atoms of a non-metal or metalloid to those atoms.", "The remaining notes are on the crystal's structure and ground state.", "The gap in r²SCAN is typically 20 to 30% too narrow, by our tests."], "caution": "The crystal's structure or ground state is in some doubt; see the notes after the results.", "values": {"mean_charges_e": {"Rb": 0.89, "C": 1.93, "O": -1.32, "N": -1.5}, "mean_basin_volumes_Å3": {"Rb": 26.1, "C": 6.9, "O": 18.6, "N": 21.0}}, "structure": {"cell": {"a": 7.391, "b": 6.242, "c": 6.299}, "sites": [["Rb", "4a", 0, 0, 0], ["C", "4b", 0.25, 0.0009, 0.4974], ["O", "4b", 0.25, 0.6363, 0.1351], ["N", "4b", 0.25, 0.1337, 0.3623]], "relaxed_in": "r²SCAN", "starting_structure": "a calculated one from the Materials Project"}, "ground_state": {"method": "r²SCAN", "program": "our DFT code", "energy_above_hull_meV_per_atom": 29, "magnetic_order": "none"}, "notes_on_the_results": {"notes": ["The remaining notes are on the crystal's structure and ground state.", "The crystal lies 29 meV per atom above another structure of this formula, one from our own calculations in space group R-3c."]}, "run_times": {"this_property": ["Our DFT code, r²SCAN single point with Bader charges (8 atoms, 288 k-points): 7 s on 4 vCPUs (AMD EPYC)."]}}